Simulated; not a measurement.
{"formula": "Cs2LiAg3F12", "space_group": "R-3", "property": "electric field gradients and quadrupole couplings", "method": {"name": "r²SCAN", "program": "dft", "known_error": "In our tests on 74 crystals, 83 quadrupole couplings of various elements lay typically 10% from the measured ones, and within 25% four times in five, though small ones can be far off."}, "notes": ["The gradients are for atoms at rest. Vzz is the tensor's principal value of largest size. A coupling is the size of eQVzz/h, for the isotope's tabulated quadrupole moment Q (Stone, IAEA, INDC(NDS)-0833, 2021). A site's number counts its element's sites in the structure's order.", "The remaining notes are on the crystal's structure and ground state.", "In our tests on oxides and fluorides of Cu or Ag that is beyond divalent, the gap in r²SCAN was typically 45 to 65% narrower than HSE06's, which may itself be too wide."], "values": {"sites": {"Cs": {"Vzz_1e21_V_per_m2": 3.4, "asymmetry": 0.0, "isotope": "133Cs", "quadrupole_coupling_size_MHz": 0.282, "highest_NQR_line_MHz": 0.06}, "Li": {"Vzz_1e21_V_per_m2": -0.017, "asymmetry": 0.0, "Vzz_axis": "along c", "isotope": "7Li", "quadrupole_coupling_size_MHz": 0.017, "highest_NQR_line_MHz": 0.008}, "Ag": {"Vzz_1e21_V_per_m2": -22.1, "asymmetry": 0.05}, "F1": {"Vzz_1e21_V_per_m2": 21.3, "asymmetry": 0.07}, "F2": {"Vzz_1e21_V_per_m2": 20.5, "asymmetry": 0.06}}}, "structure": {"cell": {"a": 7.825, "c": 16.87}, "sites": [["Cs", "6c", 0, 0, 0.3684], ["Li", "3a", 0, 0, 0], ["Ag", "9d", 0.5, 0, 0.5], ["F", "18f", 0.0278, 0.2267, 0.9318], ["F", "18f", 0.0671, 0.5872, 0.8888]], "relaxed_in": "r²SCAN", "starting_structure": "a guess, made by putting other elements into another crystal's structure, and relaxing or resizing it with learned potentials"}, "ground_state": {"method": "r²SCAN", "program": "dft", "energy_above_hull_meV_per_atom": 0, "magnetic_order": "none"}, "run_times": {"this_property": ["r²SCAN single point with electric field gradients (18 atoms, 5×5×5 k-mesh): 30 s on 4 vCPUs (Intel Xeon)."]}}